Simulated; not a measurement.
{"step": "IrCl(CO)3* → IrCl(CO)2* + CO*", "covered_by": "Cl*, 6 in the cell, or 5.9 a nm²", "face": "IrAl(110)", "about": "Part of a network of reactions for the thermal atomic layer deposition of IrAl on itself. The slab was cut from the crystal at rev-vdW-DF2's lattice (a = 3.006 Å), and is 6.5 Å thick, with its lowest 50% of atoms held and Al and Ir outermost. In rev-vdW-DF2 it had the lowest surface energy, by only 1 to 3%, of 8 endings of 5 low-index faces that aren't polar, each in its smallest cell, at chemical potentials midway between those of the film's equilibria with its two neighbouring solids. In rev-vdW-DF2's tests of this slab with Cl, CO and an adatom, a finer k-mesh than the energies' moved an energy of adsorption by up to 0.04 eV (2.2%), a wider cell (where the site was the same) by 0.02 eV (1.0%), and more held layers by 0.08 eV (4.1%), where the percentages are of those energies' mean size.", "method": "Plane-wave PAW DFT in our DFT code. rev-vdW-DF2 made the structures and vibrations, from starts that learned potentials proposed, and r²SCAN+rVV10, optB88-vdW and RPBE are single points on those structures. optB88-vdW is close kin to rev-vdW-DF2, so their agreement shows little. RPBE has no dispersion, so it binds large fragments too weakly, to the slab and to each other. A star marks what is adsorbed. Energies are electronic, with no zero-point energy unless they say so. PET-MAD ran with D3 dispersion. The slab is Al32Ir32, with its lowest 32 atoms held, in a cell of 1.02 nm² by 25 Å, with a dipole correction. Its k-mesh is 2×2 shifted for structures and 3×3 for energies, which are extrapolated from a Gaussian smearing of 0.2 eV. Each energy had a search for lower electronic states. rev-vdW-DF2's also tested for a magnet, and the other methods have spin only where it found one. In a bond or a structure the slab's atoms are marked (s) and the layer's (l), and z is from the slab's highest atom under the layer alone. Atoms count as bonded within 1.22 times the sum of their covalent radii plus 0.1 Å, and hollows of different stacking aren't told apart. Wavenumbers are with the slab held still, so by the reduced mass the stretch of a bond to one of its atoms is too low, by up to about half where that atom is much the lighter. The layer is held still too, so the stretch of a heavy atom's bond to one of its light atoms can be several times too low. The layer's copies are spectators, and whatever the equation names is added to them. Every structure has that same count, which stay whole on the slab but are arranged anew, and its energy is taken against the layer alone, as its own search arranged it, which needn't be the lowest way. What is added can squeeze the spectators into the rest of a small cell, which can cost more than on a wide face at this coverage. Only a metal atom that is added, bare or in a complex, may bond to spectators, and not if one of its ligands is their like. Any other bond to one counts as another species, and so as another step. Whether such a layer would form, or last at a process's temperature, isn't tested here. Each reactant and product is at its lowest found, in a cell of its own with the whole layer. But IrCl(CO)3* was sought by landing the free molecule, so a lower form may lie behind a barrier. A path may pass through such a form, and the values still count from the given one.", "the_layer_alone_in_rev-vdW-DF2": {"copies_by_their_bonds": {"Cl to 1 Al and 1 Ir": 4, "Cl to 2 Al and 1 Ir": 2}}, "search": "The learned potential PET-MAD began 18 scans and 40 guesses with the bonds half made, tried tops in 112 further arrangements of the spectators, and refined the lowest. DFT tried 3 of its lowest paths, and a lower one may exist. Moves between sites, of the spectators too, are taken to be faster than the step.", "known_errors": ["Against 15 barriers of small molecules on Ru, Rh, Ir and NiAl, derived from measurements (three are those of functionals that match molecular beams, one of them RPBE), the mean absolute error was 0.41 eV (46% of the mean size) in rev-vdW-DF2, 0.50 (55%) in r²SCAN+rVV10, 0.35 (39%) in optB88-vdW and 0.16 (18%) in RPBE. On average rev-vdW-DF2 put the 7 from the gas 0.56 eV (77%) too low, the 5 splittings on the surface 0.29 eV (31%) too low and the 3 recombinations 0.28 eV (22%) too high. In rev-vdW-DF2, 29 differences between them of over 0.2 eV (0.87 on average) were 58% off, and 86% had the right sign. So rev-vdW-DF2 missed our pass mark (0.2 eV and 25%, with differences under 50% off and 85% right in sign). RPBE met it. Trends between faces are barely tested. No measured case had a halogen, a precursor or a large ligand, or was on Mo or a silicide.", "In all 26 whole reactions that were checked against tabulated enthalpies (of metal halides, carbonyls and RuO₄), all four methods put the way from the gaseous precursor to the film too far uphill, by a mean 1.6 to 1.9 eV a molecule (47% to 57% of the mean size). Their spread doesn't show this error, and how it's shared among the steps is unknown.", "That check is of clean faces. Among spectators only two values were checked, water's binding among O on Ru and CO's barrier to burning among O on Rh (with 0.44 of a layer, against the measured 0.5), and the mean absolute error was 0.18 eV (20% of the mean size) in rev-vdW-DF2, 0.33 (37%) in r²SCAN+rVV10, 0.18 (21%) in optB88-vdW and 0.27 (30%) in RPBE. These are too few for a pass.", "A lower arrangement may exist. A fragment that is no step's reactant has seldom had such a start.", "Of 161 random states and tops on covered faces, a search twice as long from another seed found one lower by over 0.1 eV for 29 (18%), by 1.12 eV at most, and only a higher one for 25. It found one for 1 of the 2 that had none.", "In 14 random cases with no spin in the narrower cells, VASP's r²SCAN+rVV10 gave the saddles' heights over their two ends within 0.008 eV of this program's on average (1.0% of their mean size), and 0.04 eV at worst."], "outcome": "The top is a saddle that was converged on DFT's forces, with a negative curvature along its mode. DFT relaxations from its two sides gave the structures before and after it. Those could stop at 0.05 eV/Å, so either may be a shelf and no true minimum.", "top_above_the_reactants_eV": {"covered": {"rev-vdW-DF2": 0.44, "r²SCAN+rVV10": 0.44, "optB88-vdW": 0.4, "RPBE": 0.4, "range": "0.04 eV, 10% of their mean size (0.04 eV without RPBE)"}, "clean": {"rev-vdW-DF2": 0.12, "r²SCAN+rVV10": 0.15, "optB88-vdW": 0.07, "RPBE": -0.07}}, "top_above_the_free_molecule_eV": {"covered": {"rev-vdW-DF2": -1.73, "r²SCAN+rVV10": -1.93, "optB88-vdW": -1.77, "RPBE": 0.52, "range": "2.45 eV, 165% of their mean size (0.20 eV without RPBE)", "signs": "differ, but only by RPBE's"}, "clean": {"rev-vdW-DF2": -2.94, "r²SCAN+rVV10": -3.34, "optB88-vdW": -2.84, "RPBE": -1.43}}, "rise_of_the_top_from_the_clean_face_eV": {"rev-vdW-DF2": 1.21, "r²SCAN+rVV10": 1.41, "optB88-vdW": 1.07, "RPBE": 1.95, "range": "0.88 eV, 62% of their mean size (0.34 eV without RPBE)", "signs": "agree"}, "entrance": "PET-MAD pressed the molecule through the layer onto the slab and lifted it off in several ways, and DFT relaxed only the highest point of the lowest one or two, with the height of its centre held and springs that keep its bonds from stretching far, which can raise it. A point whose layer then moved by over 0.8 Å is passed over, so the easiest way in may be lower. It lay 4.6 Å from the slab, and at -0.35 eV against the free molecule in rev-vdW-DF2. So no clear barrier over the gas was seen, but the potential may hide one further in. The layer moved by up to 0.4 Å in that relaxation, so a point further in may lie higher.", "rates": {"about": "By transition-state theory, at kT/h over the highest in free energy of the top and the two sides, with no tunnelling, diffusion or count of equivalent paths. Where two fragments meet, a constant is per site, and is to be multiplied by both coverages. The adsorbate's atoms vibrate harmonically on a rigid slab, with imaginary modes and those under 50 cm⁻¹ raised to that, which understates the entropy of what is loosely bound. They leave out the layer's own vibrations and the entropy of its arrangements. The products apart have no energy here, so no rise to them is counted.", "°C": [200, 300, 400], "forward": {"rev-vdW-DF2_zero_point_change_to_the_top_eV": -0.02, "rev-vdW-DF2_prefactor_over_the_top_at_300_°C_per_s": "5.3e+12", "log10_rate_constant_per_s": {"rev-vdW-DF2": [8.2, 9.0, 9.6], "r²SCAN+rVV10": [8.2, 9.0, 9.6], "optB88-vdW": [8.6, 9.4, 9.9], "RPBE": [8.7, 9.4, 9.9], "range": [0.5, 0.4, 0.3], "range_without_RPBE": [0.4, 0.4, 0.3]}}, "from_the_gas": {"about": "Of an ideal gas that is trapped at every collision, and then either leaves or takes this step, on 15 sites a nm². It assumes a free way to where the path begins, which may be a ready hole in the layer, so the real chance may be orders of magnitude lower.", "collisions_per_site_and_s_at_10_Pa": [4600.0, 4200.0, 3800.0], "log10_chance_per_collision_if_the_way_in_is_free": {"rev-vdW-DF2": [0.0, 0.0, 0.0], "r²SCAN+rVV10": [0.0, 0.0, 0.0], "optB88-vdW": [0.0, 0.0, 0.0], "RPBE": [-12.7, -11.6, -10.8], "range": [12.7, 11.6, 10.8], "range_without_RPBE": [0.0, 0.0, 0.0]}}}, "in_rev-vdW-DF2": {"apart": {"IrCl(CO)3*": "Ir to 1 Al and 2 Ir; C to 1 Ir (×2); Cl to 1 Al and 1 Ir"}, "along_the_path": {"before": {"eV_against_the_top_on_the_structures_mesh": -0.47, "parting_Ir1–C2_Å": 2.02, "bonded": "Ir to 1 Al and 2 Ir; C to 1 Ir (×2); Cl to 1 Al and 1 Ir"}, "top": {"eV_against_the_top_on_the_structures_mesh": 0.0, "parting_Ir1–C2_Å": 2.75, "bonded": "Ir to 2 Al and 1 Ir; C to 1 Ir (×2); Cl to 1 Al and 1 Ir"}, "after": {"eV_against_the_top_on_the_structures_mesh": -0.5, "parting_Ir1–C2_Å": 3.57, "bonded": "Ir to 2 Al and 2 Ir; C to 1 Ir (×2); Cl to 1 Al and 1 Ir"}}, "at_the_top": {"bonds_to_the_slab_Å": {"Ir1–Al(s)": [2.44, 2.89], "Ir1–Ir(s)": [2.8], "C2–Ir(s)": [1.89], "C4–Ir(s)": [2.16], "Cl8–Ir(s)": [2.53], "Cl8–Al(s)": [2.84]}, "own_bonds_Å": {"C2–O3": 1.16, "Ir1–C4": 1.93, "C4–O5": 1.18, "Ir1–C6": 1.9, "C6–O7": 1.15, "Ir1–Cl8": 2.52}, "bader_charge_e": -1.15, "bader_charges_e": {"Ir1": -0.14, "C2": 0.91, "O3": -1.09, "C4": 0.78, "O5": -1.07, "C6": 1.0, "O7": -1.07, "Cl8": -0.47}, "work_function_eV": {"the_layer_alone": 5.52, "with_it": 6.03}, "wavenumbers_cm-1": "27i 47 78 96 103 112 121 123 130 198 218 235 327 382 400 427 450 457 460 498 559 1790 1957 2033", "to_the_nearest_spectators_Å": ["O5–Cl(l) 2.97", "C2–Cl(l) 3.09", "Cl8–Cl(l) 3.22"], "structure_Å": "Ir1 0.00 0.00 1.89; C2 -2.60 -0.91 1.75; O3 -2.91 -1.07 2.85; C4 -0.75 1.78 2.01; O5 -1.05 2.55 2.85; C6 0.76 -0.06 3.64; O7 1.29 -0.11 4.65; Cl8 0.33 -2.50 1.87; Al(s) 0.23 -0.74 -0.42; Al(s) 1.96 1.75 0.69; Ir(s) -0.73 1.78 -0.15; Ir(s) -2.43 -0.78 -0.13; Al(s) -1.53 -3.17 -0.16; Ir(s) 1.17 -3.21 -0.41; Cl(l) 0.23 5.02 1.81; Cl(l) -4.74 1.32 1.72; Cl(l) 0.30 -5.72 1.81"}}, "notes": ["Past the top further bonds part, to give Ir(CO)2* + CO* + Cl*, so the path doesn't end at the equation's products.", "Where a top lies below the reactants or the products, the barrier is only the rise to the higher of those.", "In RPBE the reactant lies above the free molecule at this structure, so barriers and rates from that state mean little there."], "doubts": ["Some of these results are doubtful; see the notes after them."], "notes_on_the_results": {"doubts": ["In rev-vdW-DF2 1 of 7 starts of IrCl(CO)3* didn't stay as they were. The lowest of those became Ir(CO)3* + Cl*, 0.43 eV above the given state, which may be short-lived.", "In rev-vdW-DF2 4 of 5 starts of IrCl(CO)3* on the clean face didn't stay as they were. The lowest of those became Ir(CO)3* + Cl*, 0.40 eV below the given state, which may be short-lived.", "On PET-MAD 47 of 112 starts of IrCl(CO)3* on the clean face broke up, so it may split as it lands. Its state is only the lowest that stayed whole.", "The top, with the layer, moves an atom of the slab by about 0.88 Å, so it doesn't simply lie on the face as that was cut."]}, "run_times": ["a search for a fragment's layers with the learned potential PET-MAD (80 atoms): 2,032 s on 16 vCPUs (AMD EPYC).", "anneals by molecular dynamics, and relaxations with a learned potential, and not DFT (70 atoms): 112 s on one shared H100.", "relaxations with a learned potential, and not DFT (70 atoms): 2 s on one shared H100.", "rev-vdW-DF2 relaxation of a slab in our DFT code, 5 runs (70 atoms): 52 to 278 s each on 16 vCPUs (AMD EPYC, Intel Xeon).", "rev-vdW-DF2 single point on a slab in our DFT code, with a search for lower electronic states, 4 runs (70 to 78 atoms): 19 to 268 s each on 16 vCPUs (AMD EPYC, Intel Xeon).", "a search for a fragment's poses with the learned potential PET-MAD (72 atoms): 858 s on 16 vCPUs (AMD EPYC).", "a search for a step's saddles with the learned potential PET-MAD, 2 runs (72 to 78 atoms): 655 to 1,088 s each on 16 vCPUs (AMD EPYC, Intel Xeon).", "a search for a fragment's poses among spectators with the learned potential PET-MAD (78 atoms): 526 s on 16 vCPUs (AMD EPYC).", "rev-vdW-DF2 search for a saddle and its ends in our DFT code, with the learned potential PET-MAD choosing the steps (78 atoms): 2,460 s on 16 vCPUs (Intel Xeon).", "r²SCAN+rVV10 single point on a slab in our DFT code, with a search for lower electronic states, 2 runs (70 to 78 atoms): 113 to 500 s each on 16 vCPUs (AMD EPYC, Intel Xeon).", "optB88-vdW single point on a slab in our DFT code, with a search for lower electronic states, 2 runs (70 to 78 atoms): 80 to 91 s each on 16 vCPUs (Intel Xeon).", "RPBE single point on a slab in our DFT code, with a search for lower electronic states, 2 runs (70 to 78 atoms): 28 to 37 s each on 16 vCPUs (AMD EPYC, Intel Xeon).", "rev-vdW-DF2 force constants of an adsorbate by finite differences in our DFT code, 2 runs (78 atoms): 373 to 496 s each on 16 vCPUs (AMD EPYC)."]}